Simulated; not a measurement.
{"formula": "La2Pd2SiAs", "space_group": "P-6m2", "property": "relaxed structure and formation energy", "method": {"name": "r²SCAN", "program": "dft", "known_error": "On alloys and other crystals with few anions or none in our tests, it missed measured formation enthalpies by 0.05 eV per atom and volumes by 1.5% on average. Its competing phases and elements may have used any of our builds. Put on one zero, their energies agreed within 0.13 meV per atom in nine of ten, but about one magnetic run in fifty ended in another state."}, "notes": ["A learned potential took the relaxation's first steps, and DFT finished it. No distortion of lower symmetry was looked for, except any that an order of spins or orbitals brings, so the crystal may be unstable against one.", "The hull is built from a list of measured and predicted phases of these elements, in the same method. Most of those were relaxed by a learned potential and then loosely by DFT, which in a few left the potential's cell as it was.", "In our tests the cohesive energies of 22 transition metals missed by 0.4 eV per atom on average, and a compound carries its elements' errors in proportion.", "The states at the Fermi level are averaged over about 0.1 eV.", "A label such as Pd1 counts that element's sites, in the structure's order.", "Our list of phases has no other structure of this formula, so none was compared."], "values": {"formation_energy_eV_per_atom": -1.181, "energy_above_hull_meV_per_atom": 68, "cohesive_energy_eV_per_atom": 5.11, "band_gap_eV": 0.0, "states_at_fermi_level_per_eV_per_atom": 0.41, "unenhanced_sommerfeld_coefficient_mJ_per_K2_per_mol_of_atoms": 0.98, "density_g_per_cm3": 7.28, "volume_Å3_per_atom": 22.56, "magnetic_order": "none", "dimensions_of_bonding": 3, "is_polar": false, "nearest_neighbours_Å": {"Pd–As": 2.5, "Pd–Si": 2.5, "La–Pd": 3.25}, "neighbours": {"La": "6 Pd (3 at 3.25 and 3 at 3.26 Å), 3 Si at 3.25 Å and 3 As at 3.26 Å", "Pd1": "3 As at 2.50 Å and 6 La at 3.26 Å [PdAs₃ trigonal plane]", "Pd2": "3 Si at 2.50 Å and 6 La at 3.25 Å", "Si": "3 Pd at 2.50 Å and 6 La at 3.25 Å", "As": "3 Pd at 2.50 Å and 6 La at 3.26 Å"}, "lowest_mixture_of_other_formulas": [{"formula": "LaPd2Si", "space_group": "Cmcm", "share_of_atoms": 0.667, "formation_energy_eV_per_atom": -0.954, "structure_is_from": "OQMD"}, {"formula": "LaAs", "space_group": "Fm-3m", "share_of_atoms": 0.333, "formation_energy_eV_per_atom": -1.838, "structure_is_from": "the Materials Project"}], "energy_above_that_mixture_meV_per_atom": 68}, "structure": {"cell": {"a": 4.327, "c": 8.349}, "sites": [["La", "2g", 0, 0, 0.2504], ["Pd", "1c", "1/3", "2/3", 0], ["Pd", "1f", "2/3", "1/3", 0.5], ["Si", "1d", "1/3", "2/3", 0.5], ["As", "1e", "2/3", "1/3", 0]], "relaxed_in": "r²SCAN", "before_relaxation": {"source": "a calculated one from the Open Quantum Materials Database", "space_group": "P-6m2", "cell": {"a": 4.341, "c": 8.278}, "sites": [["La", "2g", 0, 0, 0.2498], ["Pd", "1c", "1/3", "2/3", 0], ["Pd", "1f", "2/3", "1/3", 0.5], ["Si", "1d", "1/3", "2/3", 0.5], ["As", "1e", "2/3", "1/3", 0]]}}, "notes_on_the_results": {"notes": ["Through its 3 As, La shares a face with 1 La, edges with 3 Pd, and corners with 12 La (La–As–La 83 to 135°) and 3 Pd. Through its 3 As, Pd1 shares edges with 6 La, and corners with 6 La and 6 Pd (Pd–As–Pd 120°). That count leaves out Si.", "The formation energy is relative to double hcp La, fcc Pd (ferromagnetic in r²SCAN, unlike the real metal; the moments lower that metal by about 10 meV per Pd atom), diamond Si and black As (not its usual form).", "No lower state came from starting with parallel spins."]}, "run_times": {"relaxation_and_ground_state": ["The learned potential PET-MAD, first guess at the structure, which DFT may not use (6 atoms): 21 s on 4 vCPUs (Intel Xeon).", "r²SCAN single point, 5 runs (6 atoms): from 7 s (320 k-points, light settings) to 15 s (864 k-points) on 4 vCPUs (AMD EPYC), summing to 56 s.", "r²SCAN relaxation (6 atoms, 405 k-points, 5 steps): 15 s on 4 vCPUs (AMD EPYC).", "r²SCAN single point with band energies (6 atoms, 405 k-points, bands at 147 k-points): 21 s on 4 vCPUs (AMD EPYC).", "Together these used 7.5 vCPU-minutes."]}}